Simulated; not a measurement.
{"formula": "Ca2Au6In", "space_group": "P-3m1", "property": "electric field gradients and quadrupole couplings", "method": {"name": "r²SCAN", "program": "dft", "known_error": "These runs use's own PAW data, which differ from the ground state's."}, "notes": ["The gradients are for atoms at rest. Vzz is the tensor's principal value of largest size. A coupling is the size of eQVzz/h, for the isotope's tabulated quadrupole moment Q (Stone, IAEA, INDC(NDS)-0833, 2021).", "Spin–orbit coupling is left out, which can move the gradients at and beside Au and In. In our tests it moved some heavy elements' by next to nothing, and Bi's in Bi₂Se₃ by over half."], "caution": "Some of these results are doubtful; see the notes after them.", "values": {"sites": {"Ca": {"Vzz_1e21_V_per_m2": -0.83, "asymmetry": 0.0, "isotope": "43Ca", "quadrupole_coupling_size_MHz": 0.816, "highest_NQR_line_MHz": 0.175}, "Au": {"Vzz_1e21_V_per_m2": -8.96, "asymmetry": 0.06, "Vzz_axis": "at 48° to its shortest bond (to In)", "isotope": "197Au", "quadrupole_coupling_size_MHz": 118, "highest_NQR_line_MHz": 59.3}, "In": {"Vzz_1e21_V_per_m2": -2.43, "asymmetry": 0.0, "isotope": "115In", "quadrupole_coupling_size_MHz": 45.4, "highest_NQR_line_MHz": 7.57}}}, "structure": {"cell": {"a": 6.264, "c": 5.701}, "sites": [["Ca", "2d", "1/3", "2/3", 0.1637], ["Au", "6i", 0.185, 0.815, 0.6756], ["In", "1a", 0, 0, 0]], "relaxed_in": "r²SCAN", "starting_structure": "a calculated one from the Alexandria database"}, "ground_state": {"method": "r²SCAN", "program": "dft", "energy_above_hull_meV_per_atom": 37, "magnetic_order": "none"}, "notes_on_the_results": {"notes": ["Among the atoms of Au, Vzz lies along 3 different directions.", "By Löwdin's projections in the DFT code, Au's d orbitals hold 9.73 electrons, and dxy + dx²−y² − (dxz + dyz)/2 − dz² is +0.01, with z along the axis of Vzz. These counts move charge from anions to cations, so they compare only between sites with like neighbours, and to about 0.03 electron. A positive imbalance makes Vzz more positive, but uneven p orbitals, which aren't counted, often outweigh it.", "The gradient at Au is less sure than the known error says. Those of linear gold(I) were 11 to 38% too small, and those of square-planar gold(III) up to 1.9 mm/s off, most of all where the measured one is near zero.", "At Ca and In, a coarser mesh of k-points may change the gradient by up to a quarter, or by 0.04 × 10²¹ V/m² where it is small."]}, "run_times": {"this_property": ["r²SCAN single point with electric field gradients (9 atoms, 2,535 k-points): 2.5 min on 4 vCPUs (Intel Xeon).", "r²SCAN single point with electric field gradients on a coarser k-mesh as a check (9 atoms, 1,100 k-points): 1.8 min on 4 vCPUs (Intel Xeon).", "r²SCAN single point (9 atoms, 576 k-points): 30 s on 4 vCPUs (AMD EPYC).", "Together these used 19 vCPU-minutes."]}}